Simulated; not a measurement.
{"fragment": "Mo(C6H6)2", "formula": "MoC12H12", "abbreviations": {"C6H6": "benzene, C6H6"}, "face": "Mo(111)", "about": "Part of a network of reactions for the thermal atomic layer deposition of Mo on itself. The slab was cut from the crystal at rev-vdW-DF2's lattice (a = 3.149 Å), and is 9.7 Å thick, with its lowest 50% of atoms held. In rev-vdW-DF2 its surface energy is 8% above that of the lowest face that was tried, (110). In rev-vdW-DF2's tests of this slab with Cl, CO and an adatom, a finer k-mesh than the energies' moved an energy of adsorption by up to 0.03 eV (1.5%), a wider cell (where the site was the same) by 0.010 eV (0.6%), and more held layers by 0.06 eV (3.7%), where the percentages are of those energies' mean size.", "method": "Plane-wave PAW DFT. rev-vdW-DF2 made the structures and vibrations, from starts that learned potentials proposed, and r²SCAN+rVV10, optB88-vdW and RPBE are single points on those structures. optB88-vdW is close kin to rev-vdW-DF2, so their agreement shows little, and RPBE has no dispersion, so it binds large fragments too weakly. A star marks what is adsorbed. Each fragment is alone in its cell on a clean face, where a film that grows is crowded and rough. Energies are electronic, with no zero-point energy unless they say so. The slab is Mo108, with its lowest 54 atoms held, in a cell of 1.55 nm² by 30 Å, with a dipole correction. Its k-mesh is 2×2 shifted for structures and 2×2 shifted for energies, which are extrapolated from a Gaussian smearing of 0.2 eV. Each energy had a search for lower electronic states. rev-vdW-DF2's also tested for a magnet, and the other methods have spin only where it found one. Free molecules and solids were relaxed in rev-vdW-DF2 too, in cells and meshes of their own, and each method has one cutoff for them and the slab. Atoms count as bonded within 1.22 times the sum of their covalent radii plus 0.1 Å, and hollows of different stacking aren't told apart. Wavenumbers are with the slab held still, so by the reduced mass the stretch of a bond to one of its atoms is too low, by up to about half where that atom is much the lighter.", "search": "The learned potential PET-MAD relaxed 112 starts, which were made by bringing the free molecule down onto the face, so a form that lies behind a barrier isn't among them. It then tried 96 changes to the lowest. Another learned potential relaxed 144 more starts. DFT relaxed 4 of the proposed structures. Its metal stayed off the slab. ", "known_errors": ["Against 9 binding energies of H, O and small molecules on Ru, Rh and Ir, derived from measurements, the mean absolute error was 0.33 eV (29% of the mean size) in rev-vdW-DF2, 0.49 (43%) in r²SCAN+rVV10, 0.33 (29%) in optB88-vdW and 0.29 (25%) in RPBE. In rev-vdW-DF2, all of them were too strong. RPBE's error is mostly that of NH₃ and two alkanes, which it binds too weakly or not at all. In rev-vdW-DF2, 7 differences between them of over 0.2 eV (0.61 on average) were 25% off, and 100% had the right sign. So rev-vdW-DF2 missed our pass mark (0.2 eV and 25%, with differences under 50% off and 85% right in sign). Trends between faces are barely tested. No measured case had a halogen, a precursor or a large ligand, or was on Mo or a compound.", "In all 26 whole reactions that were checked against tabulated enthalpies (of metal halides, carbonyls and RuO₄), all four methods put the way from the gaseous precursor to the film too far uphill, by a mean 1.6 to 1.9 eV a molecule (47% to 57% of the mean size). Their spread doesn't show this error, and how it's shared among the steps is unknown.", "A random 75 early fragments were searched again, about three times as hard and from another seed. In rev-vdW-DF2 that found a state over 0.1 eV lower (3% of a mean formation energy) in 6 of them, by at most 0.8 eV. The larger ones among them had had about 50 to 65 starts on PET-MAD, where later ones have 112."], "first_starts_that_became_something_else_on_PET-MAD": {"MoH(cyclo[CCHCHCHCHCH])(C6H6)*": 1, "MoH(C6H6)* + cyclo[CCHCHCHCHCH]*": 1}, "adsorption_energy_eV": {"reaction": "Mo(C6H6)2(g) → Mo(C6H6)2*", "rev-vdW-DF2": -1.42, "r²SCAN+rVV10": -1.73, "optB88-vdW": -1.37, "RPBE": 0.3, "range": "2.03 eV, 168% of their mean size (0.36 eV without RPBE)", "signs": "differ, but only by RPBE's"}, "formation_energy_eV": {"reaction": "Mo(solid) + 12 CH4(g) → Mo(C6H6)2* + 18 H2(g)", "rev-vdW-DF2": 12.78, "r²SCAN+rVV10": 14.26, "optB88-vdW": 12.76, "RPBE": 16.12, "range": "3.36 eV, 24% of their mean size (1.50 eV without RPBE)", "signs": "agree"}, "desorption": {"about": "Whole, by detailed balance with an ideal gas, assuming that every collision sticks with no barrier, on 15 sites a nm². It may react sooner. The adsorbate's atoms vibrate harmonically on a rigid slab, with imaginary modes and those under 50 cm⁻¹ raised to that, which understates the entropy of what is loosely bound.", "°C": [200, 300, 400], "rev-vdW-DF2_zero_point_change_on_adsorbing_eV": -0.11, "free_energy_of_adsorption_at_10_Pa_eV": {"rev-vdW-DF2": [-0.23, 0.02, 0.27], "r²SCAN+rVV10": [-0.55, -0.29, -0.04], "optB88-vdW": [-0.19, 0.07, 0.32]}, "log10_rate_constant_per_s": {"rev-vdW-DF2": [1.2, 3.9, 5.7], "r²SCAN+rVV10": [-2.1, 1.1, 3.3], "optB88-vdW": [1.7, 4.3, 6.0], "range": [3.8, 3.2, 2.7]}, "unbound_at_this_structure_or_too_weakly_bound_for_a_rate_in": ["RPBE"]}, "in_rev-vdW-DF2": {"bonded": "C to 2 Mo (×2); H to 1 Mo; C to 1 Mo (×2)", "bonds_to_the_slab_Å": {"C4–Mo(s)": [2.38, 2.5], "C6–Mo(s)": [2.31, 2.49], "H7–Mo(s)": [2.07], "C8–Mo(s)": [2.67], "C10–Mo(s)": [2.35]}, "own_bonds_Å": {"Mo1–C2": 2.21, "Mo1–C4": 2.35, "C2–C4": 1.47, "Mo1–C6": 2.36, "C4–C6": 1.5, "C6–H7": 1.14, "Mo1–C8": 2.23, "C6–C8": 1.47, "Mo1–C10": 2.28, "C8–C10": 1.45, "Mo1–C12": 2.28, "C2–C12": 1.42, "C10–C12": 1.45, "Mo1–C14": 2.29, "Mo1–C16": 2.27, "C14–C16": 1.43, "Mo1–C18": 2.3, "C16–C18": 1.42, "Mo1–C20": 2.27, "C18–C20": 1.42, "Mo1–C22": 2.26, "C20–C22": 1.43, "Mo1–C24": 2.31, "C14–C24": 1.42, "C22–C24": 1.42}, "bader_charge_e": -0.54, "bader_charges_e": {"Mo1": 1.07, "C2": -0.18, "C4": -0.33, "C6": -0.32, "C8": -0.2, "C10": -0.27, "C12": -0.13, "C14": -0.12, "C16": -0.12, "C18": -0.1, "C20": -0.12, "C22": -0.12, "C24": -0.1}, "work_function_eV": {"clean": 4.27, "with_it": 3.47}, "d_band_centre_of_the_bonded_atoms_when_clean_eV": -0.12, "largest_move_of_a_slab_atom_Å": 0.13, "wavenumbers_cm-1": "34 39 45 61 85 101 119 173 185 280 301 311 339 361 368 380 395 442 450 481 545 567 601 603 604 727 751 765 769 782 804 827 838 849 854 883 891 908 919 936 959 980 985 994 1013 1054 1093 1095 1105 1119 1126 1212 1255 1309 1316 1332 1368 1373 1393 1414 1418 1441 1461 2475 2819 3011 3016 3064 3071 3075 3077 3081 3088 3090 3095", "poses_and_their_eV_above_it_on_the_structures_mesh": [["C to 2 Mo (×2); H to 1 Mo; C to 1 Mo (×2)", 0.0], ["C to 2 Mo (×2); C to 1 Mo (×2); H to 1 Mo", 0.0], ["C to 1 Mo (×6)", 0.15]], "structure_Å": "Mo1 0.00 0.00 3.76; C2 -0.84 -1.43 2.30; H3 -1.66 -2.14 2.47; C4 -1.12 -0.12 1.70; H5 -2.14 0.30 1.83; C6 -0.03 0.90 1.58; H7 -0.34 1.95 1.91; C8 1.32 0.51 2.04; H9 2.12 1.24 2.00; C10 1.59 -0.87 2.38; H11 2.59 -1.14 2.74; C12 0.51 -1.83 2.50; H13 0.74 -2.84 2.85; C14 -0.51 1.85 5.00; H15 -0.69 2.87 4.65; C16 -1.59 0.92 5.10; H17 -2.60 1.23 4.83; C18 -1.34 -0.39 5.59; H19 -2.17 -1.10 5.64; C20 -0.02 -0.82 5.88; H21 0.17 -1.84 6.20; C22 1.06 0.11 5.76; H23 2.08 -0.20 5.99; C24 0.80 1.45 5.37; H25 1.63 2.15 5.26; Mo(s) -0.23 0.20 -0.62; Mo(s) -2.49 -1.16 0.06; Mo(s) -0.21 2.86 0.06; Mo(s) 2.07 -1.16 0.10"}, "run_times": ["a search for a fragment's poses with the learned potential PET-MAD (133 atoms): 1,644 s on 16 vCPUs (Intel Xeon).", "relaxations with a learned potential, and not DFT (133 atoms): 34 s on one shared H100.", "rev-vdW-DF2 relaxation of a slab, 5 runs (108 to 133 atoms): 110 to 3,413 s each on 16 vCPUs (AMD EPYC, Intel Xeon).", "rev-vdW-DF2 single point on a slab, with a search for lower electronic states, 3 runs (108 to 133 atoms): 114 to 2,670 s each on 16 vCPUs (AMD EPYC, Intel Xeon).", "r²SCAN+rVV10 single point on a slab, with a search for lower electronic states, 2 runs (108 to 133 atoms): 337 to 437 s each on 16 vCPUs (AMD EPYC).", "optB88-vdW single point on a slab, with a search for lower electronic states, 2 runs (108 to 133 atoms): 119 to 138 s each on 16 vCPUs (AMD EPYC).", "RPBE single point on a slab, with a search for lower electronic states, 2 runs (108 to 133 atoms): 90 to 93 s each on 16 vCPUs (AMD EPYC).", "rev-vdW-DF2 force constants of an adsorbate by finite differences in the DFT code, 5 runs (133 atoms): 1,635 to 7,263 s each on 16 vCPUs (AMD EPYC, Intel Xeon)."]}